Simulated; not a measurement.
{"formula": "Mg2Pb", "space_group": "Fm-3m", "property": "the band gap in LAK, TASK, mTASK or HLE17, semilocal stand-ins for a hybrid", "method": {"name": "a meta-GGA made for gaps, starting from the crystal as relaxed in r²SCAN", "program": "VASP 6.6.1", "settings": {"functional": "TASK"}, "run_in": "TASK", "in_general": "Each meta-GGA is self-consistent on the ground state's structure and magnetic order, without spin–orbit coupling. In our tests against measured gaps, mean errors for s–p semiconductors and wide-gap insulators were: TASK +0.1 and −0.5 eV, mTASK +0.4 and +0.5, LAK −0.2 and −2.4, HLE17 −0.3 and −1.7, and r²SCAN −0.6 and −2.5. All were low for oxides with empty d shells, and TASK averaged −0.7 in oxides and fluorides. VASP gives the levels, and our own scripts find the band edges. Any check in GPAW calls Libxc through a wrapper of our own for LAK and HLE17, and makes some of its PAW files afresh.", "caveats": ["With Tl, Pb or Bi, TASK's gaps lay 0.9 eV over the measured ones on average in our 15 tests, partly for want of spin–orbit coupling."]}, "notes": ["With Tl, Pb or Bi, TASK's gaps lay 0.9 eV over the measured ones on average in our 15 tests, partly for want of spin–orbit coupling."], "structure": {"cell": {"a": 6.828}, "sites": [["Mg", "8c", 0.25, 0.25, 0.25], ["Pb", "4a", 0, 0, 0]], "relaxed_in": "r²SCAN", "starting_structure": "a measured one from the Crystallography Open Database"}, "values": {"band_gap_in_TASK_in_eV": 0.74, "excess_of_the_least_direct_gap_over_the_band_gap_in_TASK_in_eV": 0.74}, "notes_on_the_results": {"notes": ["Band gap in TASK, by VASP, on the structure that r²SCAN gave: 0.74 eV, indirect, from Γ to X. The least direct gap is 1.48 eV, at Γ.", "Band gap in r²SCAN itself, by our DFT code in the ground state: 0.26 eV, indirect, from Γ to X."]}, "run_times": {"this_calculation": ["VASP, TASK ground state and band-edge search (3 atoms, 6×6×6 k-mesh): 59 s on 16 vCPUs (Intel Xeon)."]}}